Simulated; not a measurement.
{"property": "core-level binding energies and their shifts (XPS)", "surface": "hydroxylated monoclinic ZrO₂(-111), with 4.5 bridging OH per nm²", "species": "SiHCl3 (trichlorosilane), after a reaction on the surface. It is split into Cl2HSi (bonded to the surface's O and Zr) and Cl (bonded to the surface's Zr). Within the adsorbate 1 Si–Cl bond opened. Within the slab 1 Zr–O bond opened.", "structure_from": "r²SCAN+rVV10 in our DFT code relaxed it, after a search with a learned potential. That search was for the whole adsorbate and met this product on the way, so other products may lie lower, and the barrier to it wasn't calculated. In that functional it lies at -2.29 eV from the clean slab and the free adsorbate.", "series": ["Core levels of the products of the adsorption of the chlorosilanes on hydroxylated monoclinic ZrO₂(-111), with 4.5 bridging OH per nm², changing the number of Cl", "Core levels of the products of the adsorption of SiHCl3 on hydroxylated crystalline oxides, changing the oxide", "Core levels of the products of the adsorption of SiHCl3 on monoclinic ZrO₂(-111), changing how the surface is ended"], "slab": "The slab was cut from the bulk crystal, with 3 trilayers, of which the lowest is held. Water was split on it, at places that were sought with the learned potential PET-MAD and ranked in r²SCAN+rVV10. Its back has the same ending, which is held too. Here its cell has 13 H, 78 O, 36 Zr, Si and 3 Cl in all, on 1.33 nm², which makes 0.75 of the added species per nm². Every OH bridges two Zr, whereas half of those on the like face of HfO₂ are terminal, so the two differ in their sites as well as their cation.", "definition": "A binding energy is the energy that takes one electron out of that atom's core shell, with the other electrons relaxed and the nuclei held, as in the main line of an X-ray photoelectron spectrum (XPS). It counts from the clean face's vacuum level, with the substrate's own lines held where they are on the clean face, as spectra are aligned in practice. A measured spectrum counts from the sample's Fermi level, and so lies several eV lower, so it's the distances between the lines here, the substrate's included, that compare with one. A shift is this line less the other, so that a positive one is a higher binding energy. Its initial-state part is the change in the depth of the shell's Kohn–Sham level without a hole, and its final-state part is the rest, which is negative where the hole is better screened. Satellites, multiplets and vibrations are left out.", "method": "Plane-wave PAW DFT in VASP 6.6.1, in r²SCAN, HSE06 and PBEsol, all on that one structure, with a cutoff of 450 eV, real-space projectors, Gaussian smearing of 0.05 eV, the Γ point, and the Coulomb kernel cut off across the vacuum. The PAW files are H, O, Zr_sv, Si_GW and Cl_GW. Each energy is the difference of two self-consistent total energies, with and without the hole (ΔSCF). The hole is spherical and has no spin, and the rest of the core is frozen. The runs have no spin. The electron leaves the slab. Our own classical correction turns the thin slab, with a hole in every cell, into a thick solid with one hole. It treats the hole as a charge in a layered dielectric (after Komsa and Pasquarello, Phys. Rev. Lett. 110, 095505, 2013), whose permittivity is the slab's own answer to a field in r²SCAN. With a hole the bands' fillings are held, with few or no empty bands, so VASP's warnings of too few bands and of their order are expected. The energy is minimised until a step gains under 3 meV, or for at most 16 steps (twice, if those still gain over 30), in PBEsol from the ground state's orbitals, and then in each other functional from the last one's. That aims at the state which grows out of the ground state, though where the hole pulls an empty level down, electrons can drift into it. Charges are Bader's, from critic2, and count the hole's own. They're only a rough guide to a shift, since a hole makes its atom's basin swell, and the border between two atoms of one element moves easily. So a species' gain of Bader electrons overstates what the hole draws from the slab, most of all where its atom is bonded to the surface. A bond here is a distance within about 0.4 Å of the sum of two covalent radii. For H that is 0.3 Å, so a line's fragment may be named without an H that bridges to the surface.", "scale": "The calculation gives only differences, so each functional is made to match one measured line of each element, which no shift depends on: Si 2p3/2 at 107.1 eV in SiH4 gas (our estimate from the 107.3 eV that Ozaki et al., 2016 give for Si 2p, which we take for the doublet's centre); Cl 2p3/2 at 207.39 eV in HCl gas (as given by Beach, 1985); Zr 3d5/2 at 178.8 eV from the Fermi level in zirconium (as given by the X-Ray Data Booklet), with HSE06 made to match r²SCAN on ZrCl4 gas instead; O 1s at 539.9 eV in H2O gas (as given by Ozaki et al., 2016). ", "known_errors": "Our lab check was on OH, water and small molecules on oxides, half of them on TiO₂. r²SCAN missed 14 measured shifts between two lines of one element in one sample by 0.30 eV on average, or 11% of their mean size (HSE06 by 0.31 eV and PBEsol by 0.29 eV), and by 1.1 at most, and had the right sign in 14 of the 14 of 0.2 eV or more. It missed 4 distances between lines of unlike elements by 0.34 eV on average, or 0.16% (HSE06 by 0.26 eV and PBEsol by 0.53 eV), and by 0.5 at most. That met our own marks. It had no case like this one, with such a species on this sort of substrate, so these values' errors may be larger. A transition metal's own line in a compound is less sure: r²SCAN missed 6 measured shifts of Ti, Cr, Fe and Co between gases by 0.45 eV on average, or 18% (HSE06 by 0.30 eV). The scale of Zr is set in a metallic crystal, and carries over to other materials less well. On such scales r²SCAN's binding energies of gases were off from measurements by -0.1 to +0.1 eV for Sn, -1.2 to -0.3 eV for Ti, -1.1 to -0.3 eV for Cr, +0.3 to +0.4 eV for Fe and +0.2 to +0.9 eV for Co (at most 0.3%), and no other element was tested. A distance between such a line and another element's has that error too, and shifts between like compounds should be surer. On the molecules by which we chose the PAW files, r²SCAN's shifts differed on average from those of all-electron PySCF, whose whole core relaxes, by 0.18 eV for Si (7%; 6 molecules; 0.11 eV in the final-state part alone), 0.09 eV for Cl (3%; 7 molecules; 0.03 eV in the final-state part alone), 0.05 eV for Zr (2%; 4 molecules; 0.05 eV in the final-state part alone) and 0.03 eV for O (2%; 8 molecules; 0.05 eV in the final-state part alone). In tests on a few insulators and semiconductors, a line moved by 0.03 eV on average and 0.16 at most with the holes twice as far apart, at the same coverage (21 holes, in PBEsol); by 0.03 eV on average and 0.10 at most with a thicker slab (9 holes, in PBEsol); by 0.01 eV on average and 0.08 at most with a finer k-mesh (15 holes, in PBEsol); by 0.03 eV on average and 0.13 at most with a cutoff of 600 eV and exact projectors (9 holes, in r²SCAN). Between our thin slabs of one compound, the distance of the substrate's own lines from each other varies by up to about 0.4 eV (0.7 in SrTiO₃). No shift of a surface species from a free molecule was checked against measurements, and such a one also has the error of the face's vacuum level. The lines are for this coverage, and include the field of the species in the other cells. In three PBEsol tests outside metals, a quarter of the coverage moved a line by 0.14 to 0.37 eV, or 14 to 27% of the species' change to the vacuum level. A line also depends on its structure: bonds 0.02 Å shorter moved one molecule's Hf 4f by 0.22 eV.", "substrate": {"about": "Its own lines are of a hole on one atom near the clean slab's middle, which is only 5 Å under its outermost atoms, moved by their initial-state shifts to the mean of that element's atoms there.", "binding_energy_eV": {"Zr 3d5/2": {"r²SCAN": 186.1, "HSE06": 186.12, "PBEsol": 185.78}, "O 1s": {"r²SCAN": 534.66, "HSE06": 534.63, "PBEsol": 534.83}}, "standard_deviation_of_those_atoms'_levels_in_r²SCAN_eV": {"Zr": 0.05, "O": 0.22}, "electronic_permittivity_in_the_slab's_middle_in_r²SCAN": 4.9, "change_of_the_vacuum_level_from_the_clean_face's_in_r²SCAN_eV": 0.9}, "lines": [{"line": "Si 2p3/2", "atom": "Si1", "which_is": "Si in Cl2HSi, bonded to H and 2 Cl, and to 2 O of the surface", "atoms_like_it_with_itself": 1, "bond_lengths_ang": {"H": [1.5], "Cl": [2.15, 2.21], "surface O": [1.75, 1.77]}, "height_over_the_clean_face's_outermost_heavy_atom_ang": 1.0, "binding_energy_eV": {"r²SCAN": 107.05, "HSE06": 107.17, "PBEsol": 106.85}, "shifts": [{"from": "free SiHCl3's Si bonded to H and 3 Cl", "eV": {"r²SCAN": -2.49, "HSE06": -2.44, "PBEsol": -2.53}, "initial-state_part_in_r²SCAN_eV": -1.02, "final-state_part_in_r²SCAN_eV": -1.47}], "in_r²SCAN": {"bader_charge_without_and_with_the_hole_e": [2.94, 2.43], "species'_gain_of_bader_electrons_with_the_hole": 0.42, "correction_for_the_hole's_images_already_included_eV": 2.6}}, {"line": "Cl 2p3/2", "atom": "Cl2", "which_is": "Cl, bonded to Zr of the surface", "atoms_like_it_with_itself": 1, "bond_lengths_ang": {"surface Zr": [2.66]}, "hydrogen_bonds": ["accepted from O, 2.53 Å from the H"], "height_over_the_clean_face's_outermost_heavy_atom_ang": 0.6, "binding_energy_eV": {"r²SCAN": 203.09, "HSE06": 203.1, "PBEsol": 203.14}, "shifts": [{"from": "free SiHCl3's Cl bonded to Si", "eV": {"r²SCAN": -3.51, "HSE06": -3.5, "PBEsol": -3.45}, "initial-state_part_in_r²SCAN_eV": -1.67, "final-state_part_in_r²SCAN_eV": -1.84}], "in_r²SCAN": {"bader_charge_without_and_with_the_hole_e": [-0.74, -0.02], "species'_gain_of_bader_electrons_with_the_hole": 0.21, "correction_for_the_hole's_images_already_included_eV": 2.5}}, {"line": "Cl 2p3/2", "atom": "Cl3", "which_is": "Cl in Cl2HSi, bonded to Si, and to Zr of the surface", "atoms_like_it_with_itself": 1, "bond_lengths_ang": {"Si": [2.21], "surface Zr": [2.83]}, "height_over_the_clean_face's_outermost_heavy_atom_ang": 1.1, "binding_energy_eV": {"r²SCAN": 203.81, "HSE06": 203.82, "PBEsol": 203.83}, "shifts": [{"from": "free SiHCl3's Cl bonded to Si", "eV": {"r²SCAN": -2.79, "HSE06": -2.78, "PBEsol": -2.76}, "initial-state_part_in_r²SCAN_eV": -1.18, "final-state_part_in_r²SCAN_eV": -1.61}], "in_r²SCAN": {"bader_charge_without_and_with_the_hole_e": [-0.76, -0.02], "species'_gain_of_bader_electrons_with_the_hole": 0.19, "correction_for_the_hole's_images_already_included_eV": 2.58}}, {"line": "Cl 2p3/2", "atom": "Cl4", "which_is": "Cl in Cl2HSi, bonded to Si", "atoms_like_it_with_itself": 1, "bond_lengths_ang": {"Si": [2.15]}, "height_over_the_clean_face's_outermost_heavy_atom_ang": 3.1, "binding_energy_eV": {"r²SCAN": 203.13, "HSE06": 203.13, "PBEsol": 203.18}, "shifts": [{"from": "free SiHCl3's Cl bonded to Si", "eV": {"r²SCAN": -3.47, "HSE06": -3.46, "PBEsol": -3.41}, "initial-state_part_in_r²SCAN_eV": -2.17, "final-state_part_in_r²SCAN_eV": -1.3}], "in_r²SCAN": {"bader_charge_without_and_with_the_hole_e": [-0.76, 0.02], "species'_gain_of_bader_electrons_with_the_hole": 0.18, "correction_for_the_hole's_images_already_included_eV": 2.85}}, {"line": "Zr 3d5/2", "atom": "Zr5", "which_is": "surface Zr bonded to 6 O, and to Cl of the species", "atoms_like_it_with_itself": 2, "bond_lengths_ang": {"O": [2.03, 2.07, 2.07, 2.14, 2.29, 2.32], "species Cl": [2.83]}, "height_over_the_clean_face's_outermost_heavy_atom_ang": -1.6, "binding_energy_eV": {"r²SCAN": 186.26, "HSE06": 186.29, "PBEsol": 185.93}, "shifts": [{"from": "the substrate's own line", "eV": {"r²SCAN": 0.16, "HSE06": 0.17, "PBEsol": 0.15}, "initial-state_part_in_r²SCAN_eV": 0.11, "final-state_part_in_r²SCAN_eV": 0.05}], "in_r²SCAN": {"bader_charge_without_and_with_the_hole_e": [2.63, 2.67], "correction_for_the_hole's_images_already_included_eV": 2.27}}, {"line": "O 1s", "atom": "O6", "which_is": "surface O bonded to 3 Zr, and to Si of the species", "atoms_like_it_with_itself": 1, "bond_lengths_ang": {"Zr": [2.28, 2.32, 2.39], "species Si": [1.77]}, "height_over_the_clean_face's_outermost_heavy_atom_ang": -0.8, "binding_energy_eV": {"r²SCAN": 535.34, "HSE06": 535.37, "PBEsol": 535.45}, "shifts": [{"from": "the substrate's own line", "eV": {"r²SCAN": 0.68, "HSE06": 0.73, "PBEsol": 0.62}, "initial-state_part_in_r²SCAN_eV": 0.35, "final-state_part_in_r²SCAN_eV": 0.33}], "in_r²SCAN": {"bader_charge_without_and_with_the_hole_e": [-1.5, -0.91], "correction_for_the_hole's_images_already_included_eV": 2.39}}, {"line": "O 1s", "atom": "O7", "which_is": "surface O bonded to H and Zr, and to Si of the species", "atoms_like_it_with_itself": 1, "bond_lengths_ang": {"H": [0.96], "Zr": [2.27], "species Si": [1.75]}, "height_over_the_clean_face's_outermost_heavy_atom_ang": 0.9, "binding_energy_eV": {"r²SCAN": 537.27, "HSE06": 537.28, "PBEsol": 537.27}, "shifts": [{"from": "the substrate's own line", "eV": {"r²SCAN": 2.61, "HSE06": 2.64, "PBEsol": 2.44}, "initial-state_part_in_r²SCAN_eV": 1.21, "final-state_part_in_r²SCAN_eV": 1.4}], "in_r²SCAN": {"bader_charge_without_and_with_the_hole_e": [-1.45, -0.9], "correction_for_the_hole's_images_already_included_eV": 2.58}}], "agreement_of_the_functionals": {"shifts_whose_sign_they_agree_on": 7, "shifts_whose_sign_they_disagree_on": 0, "their_mean_span": "0.08 eV, or 4% of the shifts' mean size"}, "clean_face's_top_atoms'_binding_energies_in_r²SCAN_eV": ["O bonded to H and 2 Zr, 0.0 Å deep: 535.68", "O bonded to H and 2 Zr, 0.3 Å deep: 536.22", "Zr bonded to 7 O, 1.2 Å deep: 186.55", "O bonded to 3 Zr, 1.2 Å deep: 534.07", "Zr bonded to 6 O, 1.7 Å deep: 185.88", "O bonded to 4 Zr, 2.6 Å deep: 534.58", "Zr bonded to 7 O, 2.0 Å deep: 186.24", "O bonded to 3 Zr, 1.8 Å deep: 534.34", "O bonded to 3 Zr, 2.8 Å deep: 534.17"], "structure": {"about": "In Å, with z along the outward normal. The atoms with lines are numbered, and the rest of the species and the slab's nearest atoms follow.", "cell_ang": [[11.97, 0.0, 0.0], [-4.981, 11.115, 0.0], [0.0, 0.0, 24.0]], "atoms": ["Si1 0.00 0.00 0.00", "Cl2 -1.94 1.66 -0.38", "Cl3 1.55 -1.57 0.16", "Cl4 -0.25 0.23 2.13", "Zr5 0.84 -2.08 -2.53", "O6 0.21 0.02 -1.76", "O7 0.94 1.48 -0.05", "H -1.15 -0.96 -0.10", "H 0.81 2.03 0.73", "O 0.78 -2.46 -4.51", "O 2.79 -1.44 -2.80", "O -0.45 -3.57 -1.89", "O 2.04 -3.83 -2.22", "H -2.84 -2.16 -0.65", "Zr 1.38 2.05 -2.19", "Zr -1.79 0.46 -2.75", "H 3.02 0.64 -0.47", "O -1.24 -1.52 -3.28", "H -2.78 4.05 -0.53", "O 3.13 1.00 -1.35", "O -0.41 1.99 -3.46", "H 4.37 -1.51 -0.51", "O -2.90 2.27 -3.06", "O -3.36 -2.71 -1.24", "O 0.26 3.84 -1.86", "O -3.64 -0.14 -2.30", "O 2.34 1.19 -3.79", "O -2.72 4.66 -1.27", "Zr 3.98 -3.25 -2.68", "Zr -1.57 3.85 -2.93", "Zr 0.55 -5.48 -2.22", "Zr -0.96 -1.49 -5.40"]}, "run_times": ["the ground state of a slab in VASP, in PBEsol and then r²SCAN and then HSE06, with its answer to a field (131 atoms): 3,684 s on 16 vCPUs (AMD EPYC).", "a core hole of a slab in VASP, in PBEsol and then r²SCAN and then HSE06, 7 runs (131 atoms): 1,424 to 2,443 s each on 16 vCPUs (AMD EPYC, Intel Xeon)."]}